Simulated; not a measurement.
{"formula": "MnGe2I6", "space_group": "P-31m", "property": "relaxed structure and formation energy", "method": {"name": "r²SCAN+U+rVV10 (U = 1.7 eV on Mn)", "program": "our DFT code", "known_error": "On oxides and halides with a U in our tests, it missed measured formation enthalpies by 0.03 eV per atom and volumes by 2% on average. Its competing phases and elements may have used any of our builds. Put on one zero, their energies agreed within 0.13 meV per atom in nine of ten, but about one magnetic run in fifty ended in another state."}, "notes": ["A learned potential took the relaxation's first steps, and DFT finished it. No distortion of lower symmetry was looked for, except any that an order of spins or orbitals brings, so the crystal may be unstable against one.", "The values with spin–orbit coupling rest on a further run, with no atom moved and the spins started along c. All the others leave it out. In our tests on six compounds, our DFT code and VASP differed by 0.01 eV per atom on average in the coupling's effect on the formation energy.", "The hull is built from a list of measured and predicted phases of these elements, in the same method. Most of those were relaxed by a learned potential and then loosely by DFT, which in a few left the potential's cell as it was.", "The energies of the metals with a U, and of O₂, F₂ and Cl₂, each have a shift that is fitted to measured formation enthalpies.", "Our list of phases has no other structure of this formula, so none was compared.", "Its gap is called direct or indirect in the zone of the magnetic cell, which is twice as large as the crystal's primitive cell and folds its bands.", "In our tests on five chlorides and bromides, the gap in r²SCAN with a U was up to 1.5 eV too narrow.", "With spin–orbit coupling a gap in r²SCAN+U+rVV10 is usually too narrow, so it needn't be nearer the real one than the gap without.", "r²SCAN+U+rVV10 can choose the wrong magnetic order, or give one to a crystal that really has none."], "caution": "Some of these results are doubtful; see the notes after them.", "structure": {"cell": {"a": 7.283, "c": 6.867}, "sites": [["Mn", "1a", 0, 0, 0], ["Ge", "2c", "1/3", "2/3", 0], ["I", "6k", 0.3257, 0, 0.2493]], "relaxed_in": "r²SCAN+U+rVV10 (U = 1.7 eV on Mn)", "before_relaxation": {"source": "a calculated one from the Alexandria database", "space_group": "P-31m", "cell": {"a": 7.383, "c": 7.456}, "sites": [["Mn", "1a", 0, 0, 0], ["Ge", "2c", "1/3", "2/3", 0], ["I", "6k", 0.3215, 0, 0.2274]]}}, "values": {"formation_energy_eV_per_atom": -0.487, "energy_above_hull_meV_per_atom": 1, "band_gap_eV": 2.61, "gap_is_direct": false, "least_direct_gap_eV": 2.62, "density_g_per_cm3": 5.06, "volume_Å3_per_atom": 35.05, "magnetic_order": "antiferromagnetic", "kind_of_order_is_decided_in_this_method": true, "net_moment_μB_per_formula_unit": 0.0, "formation_energy_with_spin_orbit_eV_per_atom": -0.472, "band_gap_with_spin_orbit_eV": 2.5, "dimensions_of_bonding": 2, "is_polar": false, "nearest_neighbours_Å": {"Mn–I": 2.93, "Ge–I": 2.99}, "neighbours": {"Mn": "6 I at 2.93 Å [MnI₆ octahedron]", "Ge": "6 I at 2.99 Å [GeI₆ octahedron]", "I": "1 Mn at 2.93 Å and 2 Ge at 2.99 Å"}, "lowest_mixture_of_other_formulas": [{"formula": "GeI2", "space_group": "P-3m1", "share_of_atoms": 0.667, "formation_energy_eV_per_atom": -0.309}, {"formula": "MnI2", "space_group": "P-3m1", "share_of_atoms": 0.333, "formation_energy_eV_per_atom": -0.848, "structure_is_from": "the Materials Project"}], "energy_above_that_mixture_meV_per_atom": 1}, "notes_on_the_results": {"notes": ["The lowest orders that were compared lie within 1 meV per magnetic atom of each other, so in this method the crystal would order only below about 10 K, if at all, unless other pairs of spins couple more strongly.", "Through its 6 I, Mn shares edges with 6 Ge. Through its 6 I, Ge shares edges with 3 Mn and 3 Ge.", "The strongest bonds, judged by their lengths, form layers, and the shortest contact between those is I–I at 4.18 Å.", "The formation energy is relative to Mn's fitted energy, diamond Ge and solid I₂.", "Occupations of the d shells' natural orbitals, out of 1 for each spin, with U = 1.7 eV on Mn: Mn, majority 1.00 × 5 and minority 0.11 × 2, 0.02 × 3.", "Its band edges weren't searched for again with spin–orbit coupling, so its gap with that may be too wide."]}, "run_times": {"relaxation_and_ground_state": ["The learned potential PET-OMat, first guess at the structure, which DFT may not use (9 atoms): 18 s on 4 vCPUs (Intel Xeon).", "Our DFT code, r²SCAN+U+rVV10 single point, 10 runs (spin-polarised): from 6 s (9 atoms, 24 k-points, light settings) to 45 s (18 atoms, 32 k-points, light settings) on 4 vCPUs, summing to 2.8 min.", "Our DFT code, r²SCAN+U+rVV10 relaxation, 3 runs (spin-polarised): from 34 s (9 atoms, 48 k-points, 7 steps) to 51 s (18 atoms, 75 k-points, 2 steps) on 4 vCPUs, summing to 2.0 min.", "Our DFT code, r²SCAN+U+rVV10 relaxation (9 atoms, 150 k-points, spin-polarised, 2 steps): 3 s on one H100 GPU.", "Our DFT code, r²SCAN+U+rVV10 single point with band energies (18 atoms, 75 k-points, bands at 29 k-points, spin-polarised): 3 s on one H100 GPU.", "Our DFT code, r²SCAN+U+rVV10 single point with band energies, 2 runs (18 atoms, spin-polarised): 33 s (12 k-points, bands at 8 k-points) and 3.3 min (75 k-points, bands at 21 k-points) on 4 vCPUs.", "Our DFT code, r²SCAN+U+rVV10+SOC single point with band energies (18 atoms, 12 k-points, bands at 8 k-points): 75 s on 4 vCPUs (AMD EPYC 9R45).", "Together these used 41 vCPU-minutes and 7 s of an H100."]}}